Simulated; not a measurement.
{"series": "Selective deposition: a molecule's loss from a layer of OctSH [1-octanethiol] on each surface, by heat", "what_changes": "the surface", "about": "These values are gathered from the members' own records, and the series may have further members that aren't given here. A pair of members is compared in the methods that have both. The methods disagree on it if two put it in opposite orders, each by more than any stated margin, and it's otherwise too close to tell if one is within that margin. Signs are counted likewise. A percentage is null where the mean size is within the margin. Agreement between methods doesn't show that they're right.", "quantities": [{"quantity": "the energy of the fastest reaction's top, from the reactants, in eV", "methods_and_checks": ["Each member is the first loss from one small, full layer, of a molecule from its better-held half (or of the nearest pairs, for a disulfide). A molecule's going back as it came is left out of the losses by heat. Which sorts were searched depends on what lies near those molecules, such as a proton of the face's, so a difference between members may be their packings' doing. A lower path, or another reaction altogether, may exist. Plane-wave PAW DFT on slabs in the DFT code. Learned potentials proposed the structures, r²SCAN+rVV10 converged them, and any other method is a single point on those. Energies have no zero-point terms. The fastest of the searched reactions is taken for each member, by transition-state theory at 250 °C and 10 Pa, so its sort can change along the series. No rate can exceed the gas's collisions with a site. A star marks what is bound to the surface, and an amorphous face is one small patch, whose sites may not be typical. A product can fall back until its by-product leaves, or until a further step uses it up, which is assumed to take a second. An H atom that splits off an arriving molecule on a metal is assumed not to return. This method's transition states missed our check against measurements: r²SCAN+rVV10 put 18 of 19, mostly of small molecules on silicon and metals, lower against the gas than experiments do, and was off by 0.38 eV on average (76% of their mean size, or 3.7 decades in a rate at 250 °C), and rev-vdW-DF2 by 0.30 eV (59%). A second check judged r²SCAN+rVV10's mean errors by pass marks that we fixed beforehand. Its measurements are mostly of small molecules, and its desorptions mostly of weakly bound ones, near 200 K. The 55 free-energy barriers to desorption from metals were 22% off, mostly too high, which passes, but is no better than guessing one value for all (rev-vdW-DF2 was 30% off, mostly too low, and misses). Without Au and Ag r²SCAN+rVV10's error is 32%, which would miss. The 31 on bare oxides and graphite were 18% off, which passes (rev-vdW-DF2 was 29% off, and misses). The 20 prefactors of desorption were 1.5 decades off, mostly too high, which only just passes, but is no better than guessing one value for all. The 16 free-energy barriers to a first reaction on metals were 26% off, mostly too low, which misses (rev-vdW-DF2 was 26% off, mostly too low, and misses). The 14 free-energy barriers to a layer's decomposition on metals were 51% off, mostly too high, which misses, and is no better than guessing one value for all (rev-vdW-DF2 was 50% off, and misses). The worst was four times too high, in a perfect layer that left its fragments no free site, and 3 more layers gave no value. The 10 chances that a precursor reacts at a collision were 4.2 decades off, too high in 8, which misses, and is no better than guessing one value for all (rev-vdW-DF2 was 4.0 decades off, too high in 8, and misses). About half of those references are our estimates from the dose that saturates a face, whereas the calculation is for its best site. The 12 chances that H₂ or CH₄ reacts at a collision with a metal were 1.6 decades off, too high in 12, which passes (rev-vdW-DF2 was 1.0 decades off, too high in 10, and passes). The 43 full layers' densities were 27% off, which misses. On metals the outcome was right for 42 of 43 molecules that react on heating, and 18 of 27 that leave whole, which misses. Another 5 of its slowest cases hadn't ended. No rate was checked for a precursor of Mo, Ru or Hf, on a native oxide, or for any precursor on a layer. These are calculated steps on ideal slabs, and no forecast of whether or where a film grows, even where the methods agree. A rule that we built on such steps called 22 of 50 published cases of selective deposition rightly (44%), where always saying “no selectivity” gets 25."], "members": [{"member": "amorphous Al₂O₃ with 7.2 OH per nm²", "note": "C₈H₁₇S* + H* → OctSH. Its saddle is very loose, or another motion's. In r²SCAN+rVV10 its products lie 0.58 eV above that top, which can matter more to its rate. The layer is crowded, in that its weakest molecule gains 0.6 eV less than a lone one in r²SCAN+rVV10. Any one molecule's loss can relieve that, so a fast loss may only thin the layer.", "rev-vdW-DF2": 1.18, "optB88-vdW": 1.15, "HSE06-D3(BJ)": 1.23, "ωB97M-V": 1.15}, {"member": "amorphous HfO₂ with 6.7 OH per nm²", "note": "C₈H₁₇S* + H* → OctSH. In r²SCAN+rVV10 its products lie 0.64 eV above that top, which can matter more to its rate. The layer is crowded, in that its weakest molecule gains 0.5 eV less than a lone one in r²SCAN+rVV10. Any one molecule's loss can relieve that, so a fast loss may only thin the layer.", "r²SCAN+rVV10": 0.6, "optB88-vdW": 0.61, "HSE06-D3(BJ)": 0.64, "ωB97M-V": 0.73}, {"member": "bare Cu(111)", "note": "C₈H₁₇S* → C₈H₁₇* + S*. Its cell is the wider one. In C₈H₁₇S* → C₈H₁₇* + S* nothing was followed to the gas. Its products lie where the path ended, which may be far above their lowest places. So the molecule may decompose nearly as fast as it crosses that top.", "r²SCAN+rVV10": 1.56, "rev-vdW-DF2": 1.43, "optB88-vdW": 1.4}, {"member": "bare Mo(110)", "note": "C₈H₁₇S* → C₈H₁₇* + S*. Its cell is the wider one. The layer is crowded, in that its weakest molecule gains 0.5 eV less than a lone one in r²SCAN+rVV10. Any one molecule's loss can relieve that, so a fast loss may only thin the layer. In C₈H₁₇S* → C₈H₁₇* + S* nothing was followed to the gas. Its products lie where the path ended, which may be far above their lowest places. So the molecule may decompose nearly as fast as it crosses that top.", "r²SCAN+rVV10": 0.73, "rev-vdW-DF2": 0.68, "optB88-vdW": 0.67}, {"member": "bare Ru(0001)", "note": "C₈H₁₇S* → C₈H₁₇* + S*. Its cell is the wider one. The layer is crowded, in that its weakest molecule gains 1.1 eV less than a lone one in r²SCAN+rVV10. Any one molecule's loss can relieve that, so a fast loss may only thin the layer. In C₈H₁₇S* → C₈H₁₇* + S* nothing was followed to the gas. Its products lie where the path ended, which may be far above their lowest places. So the molecule may decompose nearly as fast as it crosses that top.", "r²SCAN+rVV10": 0.79, "rev-vdW-DF2": 0.69, "optB88-vdW": 0.69}, {"member": "bare TiN(100)", "note": "2 C₈H₁₇S* → C₁₆H₃₄S* + S*. A stretch of its way has no located saddle, and a higher one may lie there. Bonds other than its own changed too, and the energies include that. Its cell is the wider one. In 2 C₈H₁₇S* → C₁₆H₃₄S* + S* nothing was followed to the gas. Its products lie where the path ended, which may be far above their lowest places. So the molecule may decompose nearly as fast as it crosses that top.", "r²SCAN+rVV10": 1.98, "rev-vdW-DF2": 1.84, "optB88-vdW": 1.75}, {"member": "bare W(110)", "note": "C₈H₁₇S* → C₈H₁₇* + S*. Its cell is the wider one. In C₈H₁₇S* → C₈H₁₇* + S* nothing was followed to the gas. Its products lie where the path ended, which may be far above their lowest places. So the molecule may decompose nearly as fast as it crosses that top. ", "r²SCAN+rVV10": 0.7, "rev-vdW-DF2": 0.62, "optB88-vdW": 0.62}]}, {"quantity": "the fastest reaction's effective free-energy barrier G at 250 °C, in eV, such that its rate for a site is (kT/h) exp(−G/kT)", "methods_and_checks": ["Each member is the first loss from one small, full layer, of a molecule from its better-held half (or of the nearest pairs, for a disulfide). A molecule's going back as it came is left out of the losses by heat. Which sorts were searched depends on what lies near those molecules, such as a proton of the face's, so a difference between members may be their packings' doing. A lower path, or another reaction altogether, may exist. Plane-wave PAW DFT on slabs in the DFT code. Learned potentials proposed the structures, r²SCAN+rVV10 converged them, and any other method is a single point on those. Energies have no zero-point terms. The fastest of the searched reactions is taken for each member, by transition-state theory at 250 °C and 10 Pa, so its sort can change along the series. No rate can exceed the gas's collisions with a site. A star marks what is bound to the surface, and an amorphous face is one small patch, whose sites may not be typical. A product can fall back until its by-product leaves, or until a further step uses it up, which is assumed to take a second. An H atom that splits off an arriving molecule on a metal is assumed not to return. This method's transition states missed our check against measurements: r²SCAN+rVV10 put 18 of 19, mostly of small molecules on silicon and metals, lower against the gas than experiments do, and was off by 0.38 eV on average (76% of their mean size, or 3.7 decades in a rate at 250 °C), and rev-vdW-DF2 by 0.30 eV (59%). A second check judged r²SCAN+rVV10's mean errors by pass marks that we fixed beforehand. Its measurements are mostly of small molecules, and its desorptions mostly of weakly bound ones, near 200 K. The 55 free-energy barriers to desorption from metals were 22% off, mostly too high, which passes, but is no better than guessing one value for all (rev-vdW-DF2 was 30% off, mostly too low, and misses). Without Au and Ag r²SCAN+rVV10's error is 32%, which would miss. The 31 on bare oxides and graphite were 18% off, which passes (rev-vdW-DF2 was 29% off, and misses). The 20 prefactors of desorption were 1.5 decades off, mostly too high, which only just passes, but is no better than guessing one value for all. The 16 free-energy barriers to a first reaction on metals were 26% off, mostly too low, which misses (rev-vdW-DF2 was 26% off, mostly too low, and misses). The 14 free-energy barriers to a layer's decomposition on metals were 51% off, mostly too high, which misses, and is no better than guessing one value for all (rev-vdW-DF2 was 50% off, and misses). The worst was four times too high, in a perfect layer that left its fragments no free site, and 3 more layers gave no value. The 10 chances that a precursor reacts at a collision were 4.2 decades off, too high in 8, which misses, and is no better than guessing one value for all (rev-vdW-DF2 was 4.0 decades off, too high in 8, and misses). About half of those references are our estimates from the dose that saturates a face, whereas the calculation is for its best site. The 12 chances that H₂ or CH₄ reacts at a collision with a metal were 1.6 decades off, too high in 12, which passes (rev-vdW-DF2 was 1.0 decades off, too high in 10, and passes). The 43 full layers' densities were 27% off, which misses. On metals the outcome was right for 42 of 43 molecules that react on heating, and 18 of 27 that leave whole, which misses. Another 5 of its slowest cases hadn't ended. No rate was checked for a precursor of Mo, Ru or Hf, on a native oxide, or for any precursor on a layer. These are calculated steps on ideal slabs, and no forecast of whether or where a film grows, even where the methods agree. A rule that we built on such steps called 22 of 50 published cases of selective deposition rightly (44%), where always saying “no selectivity” gets 25."], "members": [{"member": "amorphous Al₂O₃ with 7.2 OH per nm²", "note": "C₈H₁₇S* + H* → OctSH. Its saddle is very loose, or another motion's. In r²SCAN+rVV10 its products lie 0.58 eV above that top, which can matter more to its rate. In r²SCAN+rVV10 that rate is 10^2.4 s⁻¹. The layer is crowded, in that its weakest molecule gains 0.6 eV less than a lone one in r²SCAN+rVV10. Any one molecule's loss can relieve that, so a fast loss may only thin the layer.", "rev-vdW-DF2": 1.09, "optB88-vdW": 1.3, "HSE06-D3(BJ)": 1.14, "ωB97M-V": 1.08}, {"member": "amorphous HfO₂ with 6.7 OH per nm²", "note": "C₈H₁₇S* + H* → OctSH. In r²SCAN+rVV10 its products lie 0.64 eV above that top, which can matter more to its rate. In r²SCAN+rVV10 that rate is 10^6.7 s⁻¹. The layer is crowded, in that its weakest molecule gains 0.5 eV less than a lone one in r²SCAN+rVV10. Any one molecule's loss can relieve that, so a fast loss may only thin the layer.", "r²SCAN+rVV10": 0.66, "optB88-vdW": 1.07, "HSE06-D3(BJ)": 0.61, "ωB97M-V": 0.9}, {"member": "bare Cu(111)", "note": "C₈H₁₇S* → C₈H₁₇* + S*. No value is given, since a reaction is crossed far faster than any lasts, so that the rate would rest on what happens next. Its cell is the wider one. In C₈H₁₇S* → C₈H₁₇* + S* nothing was followed to the gas. Its products lie where the path ended, which may be far above their lowest places. So the molecule may decompose nearly as fast as it crosses that top."}, {"member": "bare Mo(110)", "note": "C₈H₁₇S* → C₈H₁₇* + S*. No value is given, since a reaction is crossed far faster than any lasts, so that the rate would rest on what happens next. Its cell is the wider one. The layer is crowded, in that its weakest molecule gains 0.5 eV less than a lone one in r²SCAN+rVV10. Any one molecule's loss can relieve that, so a fast loss may only thin the layer. In C₈H₁₇S* → C₈H₁₇* + S* nothing was followed to the gas. Its products lie where the path ended, which may be far above their lowest places. So the molecule may decompose nearly as fast as it crosses that top."}, {"member": "bare Ru(0001)", "note": "C₈H₁₇S* → C₈H₁₇* + S*. No value is given, since a reaction is crossed far faster than any lasts, so that the rate would rest on what happens next. Its cell is the wider one. The layer is crowded, in that its weakest molecule gains 1.1 eV less than a lone one in r²SCAN+rVV10. Any one molecule's loss can relieve that, so a fast loss may only thin the layer. In C₈H₁₇S* → C₈H₁₇* + S* nothing was followed to the gas. Its products lie where the path ended, which may be far above their lowest places. So the molecule may decompose nearly as fast as it crosses that top."}, {"member": "bare TiN(100)", "note": "2 C₈H₁₇S* → C₁₆H₃₄S* + S*. A stretch of its way has no located saddle, and a higher one may lie there. Bonds other than its own changed too, and the energies include that. No value is given, since a reaction is crossed far faster than any lasts, so that the rate would rest on what happens next. Its cell is the wider one. In 2 C₈H₁₇S* → C₁₆H₃₄S* + S* nothing was followed to the gas. Its products lie where the path ended, which may be far above their lowest places. So the molecule may decompose nearly as fast as it crosses that top."}, {"member": "bare W(110)", "note": "C₈H₁₇S* → C₈H₁₇* + S*. No value is given, since a reaction is crossed far faster than any lasts, so that the rate would rest on what happens next. Its cell is the wider one. In C₈H₁₇S* → C₈H₁₇* + S* nothing was followed to the gas. Its products lie where the path ended, which may be far above their lowest places. So the molecule may decompose nearly as fast as it crosses that top. "}]}]}